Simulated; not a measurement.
{"material": "amorphous Ta₅₅Si₄₅ oxide", "family": "amorphous high-κ oxides", "design": {"base": "Ta", "second": "Si", "second_percent": 45, "third": null, "third_percent": 0, "fourth": null, "fourth_percent": 0, "nitrogen": 0}, "nominal_atomic_percent": {"O": 69.47, "Si": 13.74, "Ta": 16.79}, "method": "The learned potential PET-MAD-S 1.6 cooled 6 melts of about 99 atoms (starting temperature 4400 to 4500 K) at 97 to 99 K/ps, with its pressure corrected to DFT's, to 45% of their starting temperature, and then to 300 K in a few ps. r²SCAN+rVV10 then relaxed each glass's atoms and volume at 0 K. Springs kept the hot anions from pairing. So fast a quench leaves more disorder than a real glass has, and the composition may really crystallise or unmix. VASP then calculated the cells in r²SCAN+rVV10 at one k-point, without spin. A cell counts as relaxed if no force is over 0.15 eV/Å. A learned potential proposes how the ions follow a strain or a field, and directions in which it slides are pinned. That can leave one cell's modulus a fifth too high. The moduli are Voigt's averages, an upper bound. Neighbours are counted within 1.32 times the cation's usual distance to its three nearest anions, and their means are over the cations. The mean bond length averages each kind of bond's median. The formation energy is from the elements' crystals and molecules, whose runs had their own cutoff and k-meshes, with no correction. The electrons' responses are plain r²SCAN's. The spectrum is of independent electrons on a finer mesh, with the empty bands raised by HSE06's shift. Tauc's line is fitted where α is 30,000 to 200,000 per cm, and no gap is given where it ends well below the cells' lowest transitions. The index is at 633 nm, from ε∞ in a finite field, with that spectrum's dispersion.", "check_against_measurements": {"summary": "Against measurements on dense films and bulk glasses of oxides and oxynitrides, this method's mean error, and its root-mean-square error in a change, were: density 1% low and 5% (45 cases); Young's modulus 18% low and 21% (29 cases); index 1% high and 3% (34 cases); dielectric constant κ 3% low and 37% (76 cases); Tauc gap 13% low and 23% (31 cases, and 1 with no value). Over amorphous materials of all sorts, they were 1% high and 2% for 50 bond lengths, and 1% high and 13% for 53 coordination numbers. No formation energy or thermal conductivity was compared.", "properties": {"density": {"bar": "met", "least_change_taken_as_resolved": "12%"}, "Young's modulus": {"bar": "missed, with an error in a change of 21% (23% among films), against a bar of 11% and 64% for predicting no change", "least_change_taken_as_resolved": "26%"}, "refractive index": {"bar": "missed, with an error in a change of 4.1% among films, against a bar of 3.5% and 19% for predicting no change", "least_change_taken_as_resolved": "7%"}, "dielectric constant κ": {"bar": "missed, with an error in a change of 37% (45% among films), against a bar of 15% and 90% for predicting no change", "least_change_taken_as_resolved": "57%"}, "Tauc gap": {"bar": "missed, with an error in a change of 23%, against a bar of 9% and 39% for predicting no change", "least_change_taken_as_resolved": "26%"}, "mean bond length": {"bar": "missed, with an error in a change of 2.7% among films, against a bar of 2% and 22% for predicting no change", "least_change_taken_as_resolved": "4%"}, "mean coordination number": {"bar": "missed, with an error in a change of 13% (15% among films), against a bar of 10% and 69% for predicting no change", "least_change_taken_as_resolved": "17%"}}}, "density_g_per_cm3": {"mean": 5.23, "standard_error": 0.11, "cells": 6}, "youngs_modulus_gpa": {"mean": 76.956, "standard_error": 4.104, "cells": 6}, "refractive_index": {"mean": 1.799, "standard_error": 0.013, "cells": 4}, "static_dielectric_constant": {"mean": 9.313, "standard_error": 0.277, "cells": 4}, "tauc_gap_ev": {"mean": 5.023, "standard_error": 0.088, "cells": 4}, "mean_coordination": {"mean": 4.824, "standard_error": 0.042, "cells": 6}, "mean_bond_length_angstrom": {"mean": 1.824, "standard_error": 0.005, "cells": 6}, "formation_energy_ev_per_atom": {"mean": -2.987, "standard_error": 0.006, "cells": 6}, "reuss_lower_bound_on_youngs_modulus_gpa": 66.264, "neighbours": {"O": {"Si": {"number": 0.792, "median_distance_angstrom": 1.622}, "Ta": {"number": 1.329, "median_distance_angstrom": 1.944}}, "Si": {"O": {"number": 4.0, "median_distance_angstrom": 1.622}}, "Ta": {"O": {"number": 5.5, "median_distance_angstrom": 1.944}}}, "spectrum": {"note": "Near and below the gap it includes the defect states that so fast a quench leaves.", "photon_energy_ev": [4.0, 4.5, 5.0, 5.5, 6.0, 6.5, 7.0, 7.5, 8.0], "epsilon_2": [0.0, 0.001, 0.03, 0.386, 1.457, 2.758, 3.587, 3.356, 2.985]}, "notes_on_the_results": {"remarks": ["HSE06's highest filled and lowest empty levels at Γ, which may be a defect's, lie 5.02, 4.55, 4.87, 5.14 eV apart in the cells. It puts the six levels on each side of the gap 1.10 eV further apart, on average, than r²SCAN does.", "Tauc's line is fitted to the cells' mean r²SCAN spectrum of independent electrons, raised by that much, where α is 30,000 to 200,000 cm⁻¹. α first reaches 10,000 cm⁻¹ at 5.25 eV and 100,000 cm⁻¹ at 5.75 eV.", "The cells' own indices are 1.805, 1.831, 1.769, 1.793, and those cells' mean density is 5.128 g/cm³."]}, "run_times": ["melt and quench on the learned potential PET-MAD-S 1.6 (with VASP's single points, to correct its pressure), 6 runs (98 to 102 atoms): 6,435 to 6,828 s each on 4 vCPUs (AMD EPYC).", "r²SCAN+rVV10 relaxation in VASP, 6 runs (98 to 102 atoms): 560 to 1,610 s each on 16 vCPUs (AMD EPYC).", "r²SCAN response to a field in VASP, 4 runs (98 to 102 atoms): 1,042 to 2,928 s each on 16 vCPUs (AMD EPYC, Intel Xeon).", "r²SCAN+rVV10 force constants in VASP, 4 runs (98 to 102 atoms): 565 to 1,143 s each on 16 vCPUs (AMD EPYC, Intel Xeon).", "r²SCAN+rVV10 elastic constants in VASP, 6 runs (98 to 102 atoms): 861 to 2,940 s each on 16 vCPUs (AMD EPYC).", "HSE06 levels in VASP, 4 runs (98 to 102 atoms): 181 to 257 s each on 16 vCPUs (AMD EPYC, Intel Xeon).", "r²SCAN optical spectrum in VASP, 4 runs (98 to 102 atoms): 691 to 1,094 s each on 16 vCPUs (AMD EPYC).", "r²SCAN response to a field in VASP (again, by damped steps, as the Born charges had missed their sum rule), 3 runs (98 to 102 atoms): 2,968 to 4,446 s each on 16 vCPUs (AMD EPYC)."]}